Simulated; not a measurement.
{"formula": "RbKOsF6", "space_group": "P312", "property": "band gap", "method": {"name": "HSE06, without phonons or spin–orbit coupling", "program": "dft", "known_error": "In our one test on a magnet of a 4d or 5d metal HSE06's gap was about 2 eV wider than the measured one, and in 44 magnetic insulators of 3d metals it missed by 0.7 eV on average."}, "notes": ["Spin–orbit coupling, which is left out, may change this gap.", "The remaining notes are on the crystal's structure and ground state.", "The magnetic orders were compared without spin–orbit coupling, which is strong on Os, and can change which is lowest.", "r²SCAN can choose the wrong magnetic order, or give one to a crystal that really has none."], "caution": "The crystal's structure or ground state is in some doubt; see the notes after the results.", "structure": {"cell": {"a": 6.238, "c": 5.433}, "sites": [["Rb", "1a", 0, 0, 0], ["K", "1d", "1/3", "2/3", 0.5], ["Os", "1f", "2/3", "1/3", 0.5], ["F", "6l", 0.4092, 0.0767, 0.7058]], "relaxed_in": "r²SCAN", "starting_structure": "a calculated one from the Alexandria database"}, "values": {"band_gap_eV": 2.29, "gap_type": "direct", "valence_top_at": "M", "conduction_bottom_at": "M", "least_direct_gap_eV": 2.29, "band_gap_with_spin_orbit_eV": null}, "ground_state": {"method": "r²SCAN", "program": "dft", "energy_above_hull_meV_per_atom": 55, "band_gap_eV": 0.72, "band_gap_with_spin_orbit_eV": 0.74, "magnetic_order": "ferromagnetic", "kind_of_order_is_decided_in_this_method": false}, "notes_on_the_results": {"notes": ["Both edges belong to the minority spin.", "HSE06 with spin–orbit coupling isn't set up here for magnets. The change that the coupling makes in r²SCAN would leave a gap of 2.31 eV, but what it does to this partly filled shell there needn't hold in HSE06.", "The remaining notes are on the crystal's structure and ground state.", "The magnetic order is undecided, since the lowest states are too close to rank with confidence.", "A distortion to a lower symmetry strains the crystal by up to 0.7% and shifts atoms by up to 0.04 Å, which is averaged out in the structure that is given.", "By the formula's charges, its Os has four 5d electrons, and in an octahedron spin–orbit coupling usually leaves such an ion with no moment (J = 0). So the real crystal may well have no moments on Os, and no order of them. In our tests K₂OsBr₆ and Ba₂YIrO₆ kept their moments even with the coupling, though both are really non-magnetic (Warzanowski et al., doi:10.1103/PhysRevB.108.125120, 2023; and Hammerath et al., arXiv:1707.06027, 2017)."]}, "run_times": {"this_property": ["HSE06 single point (9 atoms, 48 k-points, spin-polarised): 32 s on 16 vCPUs (Intel Xeon)."]}}